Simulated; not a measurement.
{"formula": "BaYAgTe2Se", "space_group": "Cmcm", "property": "lattice thermal conductivity", "of": {"temperature_K": 600}, "method": {"name": "the phonons' Boltzmann equation with three-phonon, four-phonon and isotope scattering, and wave-like tunnelling between branches, on forces from r²SCAN+rVV10", "program": "The DFT code, phono3py 4.13 and FourPhonon 1.3, with our own scripts for the force constants", "known_error": "In our test of r²SCAN near 300 K on 7 crystals with such strongly damped phonons, it was typically a factor of 1.4 from the measured value, and mostly too low."}, "notes": ["The crystal is taken as perfectly ordered, and any mixing of its elements on one kind of site, as in a solid solution, would usually lower the conductivity, and greatly if their masses differ widely.", "The conductivity is a mean over directions, for the perfect lattice as it is at 0 K, whether or not that survives to this temperature.", "The force constants were fitted to the forces in 118 randomly displaced supercells, with Born charges found by perturbation theory with r²SCAN.", "The strongest bonds set the cubic forces' share, which says little of a loosely held atom.", "The carriers' medians are weighted by the heat that each mode carries, and that of the free path needn't be the product of the other two. These medians follow whichever modes still carry the heat, so more scattering can raise them.", "Branches are counted from the lowest at each wavevector.", "The phonons' mesh has 750 wavevectors, and a listed mode's share of the heat is that of all its equivalent wavevectors together. The modes nearest Γ also stand for the longer waves that the mesh misses, so their shares, and those of the lowest frequencies, depend on the mesh. The four-phonon rates are sampled at random, so the lifetime and share of a mode that is scattered mostly that way can be far off.", "Tunnelling between branches is in the conductivity, and is left out of the shares of the heat and of the medians.", "Wavevectors q are in the reciprocal axes of the conventional cell.", "The values leave out spin–orbit coupling.", "The remaining notes are on the crystal's structure and ground state.", "r²SCAN+rVV10 puts Cu's and Ag's filled d levels too high, so such a compound's gap is typically 0.6 to 1.1 eV too narrow, and can close.", "With spin–orbit coupling a gap in r²SCAN+rVV10 is usually too narrow, so it needn't be nearer the real one than the gap without."], "caution": "Some of these results are doubtful; see the notes after them.", "structure": {"cell": {"a": 4.451, "b": 14.774, "c": 10.949}, "sites": [["Ag", "4c", 0, 0.4733, 0.25], ["Ba", "4c", 0, 0.7381, 0.25], ["Y", "4a", 0, 0, 0], ["Te", "8f", 0, 0.3583, 0.0508], ["Se", "4c", 0, 0.0732, 0.25]], "relaxed_in": "r²SCAN+rVV10", "starting_structure": "a calculated one from the Open Quantum Materials Database"}, "values": {"conductivity_W_per_m_K": 0.93, "conductivity_by_axis_W_per_m_K": {"a": 1.2, "b": 0.72, "c": 0.91}, "isotopically_pure_conductivity_W_per_m_K": 0.93, "conductivity_in_100_nm_grains_W_per_m_K": 0.77, "conductivity_by_axis_within_one_100_nm_grain_W_per_m_K": {"a": 0.96, "b": 0.55, "c": 0.79}, "frequency_below_which_heat_is_carried_in_100_nm_grains_cm-1": {"50%": 37, "90%": 95}, "percent_of_heat_by_the_lowest_three_branches_in_100_nm_grains": 64, "lattice_thermal_diffusivity_mm2_per_s": 0.68, "isochoric_heat_capacity_MJ_per_m3_K": 1.37, "heat_carriers": {"median_free_path_nm": 14, "median_speed_km_per_s": 1.8, "median_lifetime_ps": 7.5, "percent_of_heat_capacity_that_carries_half_the_heat": 0.98}, "frequency_below_which_heat_is_carried_cm-1": {"50%": 32, "90%": 89}, "percent_of_heat_by_frequency_cm-1": {"0 to 20": 25, "20 to 40": 40, "40 to 60": 15, "60 to 80": 7, "80 to 100": 6, "100 to 120": 3, "over 120": 4}, "percent_of_heat_by_branch": {"1": 28, "2": 18, "3": 25, "4": 3, "5": 3, "6": 1, "7 to 36": 22}, "modes_that_carry_the_most_heat": [{"branch": 3, "at": "q = (0, 1/5, 0)", "equivalent_wavevectors": 2, "frequency_cm-1": 15, "speed_km_per_s": 3.2, "lifetime_ps": 63, "percent_of_heat": 3.9}, {"branch": 1, "at": "q = (1/15, 1/5, 0)", "equivalent_wavevectors": 4, "frequency_cm-1": 12, "speed_km_per_s": 1.8, "lifetime_ps": 100, "percent_of_heat": 3.8}, {"branch": 3, "at": "q = (1/15, 0, 0)", "equivalent_wavevectors": 2, "frequency_cm-1": 18, "speed_km_per_s": 3.5, "lifetime_ps": 38, "percent_of_heat": 3.3}, {"branch": 3, "at": "q = (1/15, 1/5, 1/5)", "equivalent_wavevectors": 8, "frequency_cm-1": 32, "speed_km_per_s": 3.2, "lifetime_ps": 8.4, "percent_of_heat": 2.0}, {"branch": 3, "at": "q = (0, 0, 1/5)", "equivalent_wavevectors": 2, "frequency_cm-1": 23, "speed_km_per_s": 3.5, "lifetime_ps": 17, "percent_of_heat": 2.0}, {"branch": 3, "at": "q = (1/15, 0, 1/5)", "equivalent_wavevectors": 4, "frequency_cm-1": 28, "speed_km_per_s": 3.3, "lifetime_ps": 12, "percent_of_heat": 1.8}, {"branch": 1, "at": "q = (1/15, 1/5, 1/5)", "equivalent_wavevectors": 8, "frequency_cm-1": 17, "speed_km_per_s": 1.9, "lifetime_ps": 22, "percent_of_heat": 1.8}, {"branch": 3, "at": "q = (1/15, 1/5, 0)", "equivalent_wavevectors": 4, "frequency_cm-1": 25, "speed_km_per_s": 3.5, "lifetime_ps": 11, "percent_of_heat": 1.6}], "heat_capacity_weighted_anharmonic_linewidth_percent_of_frequency": 5.0, "cubic_forces_at_classical_thermal_displacements_percent_of_harmonic": 30, "four_phonon_percent_of_heat_carrying_phonons_scattering": 15, "tunnelling_percent_of_conductivity": 17}, "ground_state": {"method": "r²SCAN+rVV10", "program": "dft", "energy_above_hull_meV_per_atom": 8, "magnetic_order": "none"}, "notes_on_the_results": {"notes": ["The conductivity would be 17% higher without four-phonon scattering, and 1% lower in the relaxation-time approximation.", "Our own correction for the longest sound waves, which phono3py's mesh samples poorly, gives 10% of the conductivity.", "The grains' walls are taken to scatter every phonon. The conductivity in grains includes 0.16 W/(m K) of tunnelling, which was calculated again with the walls' scattering added to the modes' widths. The values by axis within one grain include tunnelling.", "Tunnelling isn't calculated again for the mean values without four-phonon scattering and with one isotope of each element, but is held at 0.16 W/(m K).", "By the fitted force constants, the lowest optical mode at Γ is 46 cm⁻¹, moving the atoms mostly along a, with 64% of its kinetic energy on Ag, 20% on Se and 17% on Ba; and the lowest mode of the waves that double the cell, at q = (0, 0, 1/2), is 29 cm⁻¹, moving the atoms mostly along a, with 36% of its kinetic energy on Te, 20% on Ag, 20% on Ba, 12% on Y and 12% on Se. Under 40 cm⁻¹ the fit can be off by tens of cm⁻¹, and can hide a weak instability. A mode can be low because its atoms are heavy, so these shares needn't show which atom is held most loosely.", "At 600 K its phonons are strongly damped. Heat then also shifts their frequencies, which is left out, and can change the value by a third or more.", "A separate calculation of its harmonic spectrum, by frozen waves, found no imaginary mode at its own wavevectors."]}, "run_times": {"this_property": ["Drawing of randomly displaced supercells: 1 s on 4 vCPUs (AMD EPYC).", "r²SCAN+rVV10 single point, 122 runs: from 9 s (36 atoms, 8 k-points) to 75 s (60 atoms, 18 k-points) on 16 vCPUs (AMD EPYC), summing to 43 min.", "r²SCAN DFPT permittivity and Born charges with their ground state (12 atoms, 40 k-points, 180-point k-mesh for the density and further k-points of its own for the field's response): 87 s on 16 vCPUs (AMD EPYC).", "phono3py and FourPhonon, phonon Boltzmann transport with three-phonon scattering and randomly sampled four-phonon processes, after a fit of force constants to given forces (12 atoms, 750 three-phonon q-points): 3.4 min on 16 vCPUs (AMD EPYC).", "Together these used 13 vCPU-hours."]}}